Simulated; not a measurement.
{"formula": "InGa2Sb3", "space_group": "Cc", "property": "point defect", "of": {"defect": "Sb on In's site"}, "method": {"name": "DD-RSH-CAM supercell at one k-point, with the atoms held where r²SCAN+rVV10 left them after a search in PBEsol, and corrected for its size", "program": "Our DFT code for the hybrid's energies, with VASP 6.6.1 for the search and the defect's orbitals, our DFT code for the band gap and the permittivities, and pydefect 0.10.1 for the correction", "known_error": "This sort of defect wasn't checked systematically, but donors' levels deeper than 0.1 eV were 0.4 eV from measured ones on average, and anion vacancies' 0.2 eV. Those checks against measurement, and any on this hybrid's levels in the notes, took its energies from VASP, and weren't repeated with our DFT code's, which are used here."}, "notes": ["Those differ slightly, which adds to the error of any difference between the runs, and can by itself fail a check.", "Only the nearest neighbours are listed, so longer bonds may be left out.", "The remaining notes are on the crystal's structure and ground state.", "The ground state's two gaps alone don't show whether spin–orbit coupling has inverted the bands.", "With spin–orbit coupling a gap in r²SCAN+rVV10 is usually too narrow, unless the bands are inverted, so it needn't be nearer the real one than the gap without."], "caution": "Some of these results are doubtful; see the notes after them.", "structure": {"cell": {"a": 7.64, "b": 13.249, "c": 7.629, "beta": 109.3}, "sites": [["In", "4a", 0, 0.0855, 0], ["Ga", "4a", 0.0002, 0.4168, -0.0002], ["Ga", "4a", 0.4995, 0.246, 0.9993], ["Sb", "4a", 0.3652, 0.4079, 0.1119], ["Sb", "4a", 0.3684, 0.2412, 0.6294], ["Sb", "4a", 0.3898, 0.0817, 0.1312]], "relaxed_in": "r²SCAN+rVV10", "starting_structure": "a calculated one from the Alexandria database"}, "values": {"host_band_gap_eV": 0.74, "stable_charges": [2, 1, 0], "transition_levels": [{"charges": "+2/+1", "above_valence_band_eV": 0.35, "below_conduction_band_eV": 0.39}, {"charges": "+1/0", "above_valence_band_eV": null, "below_conduction_band_eV": null}]}, "ground_state": {"method": "r²SCAN+rVV10", "program": "our DFT code", "energy_above_hull_meV_per_atom": 7, "magnetic_order": "none"}, "notes_on_the_results": {"notes": ["Charges from +2 to −4 were calculated, in a supercell of 48 atoms whose images lie 11.7 Å apart. There, at one mean-value k-point, away from Γ, VASP relaxed 24 defect structures with PBEsol, and then, with r²SCAN+rVV10, the best at each charge that the defect held. A relaxation stops, often at its first step in the second functional, once it is predicted to gain under 4 meV more in the first or 8 meV in the second, and that gain is counted. One that runs out of steps may have up to 50 meV left. The size correction (after Kumagai and Oba) uses a static permittivity of 14.4 to 15.1 by axis, from our DFT code's perturbation theory with r²SCAN. That functional gives this crystal a direct gap of only 0.32 eV, so the permittivity is a rough one, from a coarse k-mesh that avoids the points of high symmetry.", "VASP then ran DD-RSH-CAM on three of the defect's structures and on the perfect cell, with the atoms held. Those are the states that were stable in r²SCAN or might become so, and the hybrid hasn't tested any other charge. The valence-band top is the perfect cell's highest level, moved by r²SCAN's step from its k-point to the true top, and the gap of 0.7 eV is DD-RSH-CAM's by our DFT code. These values leave out spin–orbit coupling, which narrows the ground state's gap by 0.22 eV. DD-RSH-CAM's share of exact exchange falls from 100% at short range to 6% at long range, which is the inverse of the crystal's electronic permittivity, and is half way between at 0.4 Å. Our DFT code then ran each of VASP's DD-RSH-CAM supercells again, with its own PAW files, starting from VASP's spins, and sought no other spin. The hybrid's energies and forces, the potentials for its size corrections and the perfect cell's levels are all our DFT code's. VASP's runs give only the shapes and heights of the defect's orbitals, which decide whether a state counts, and the atoms' shares of the spin.", "A carrier that is widely spread in r²SCAN isn't shown to be localised in the hybrid. In so small a cell its exchange with itself and the size correction then make its level too deep, so that isn't settled.", "As the Fermi level rises through the gap, the defect's charge goes from +2 to +1, then 0. (+2/+1) lies 0.35 eV above the valence-band top and 0.39 eV below the conduction-band bottom. (+1/0) isn't settled, and came out 0.62 eV above the valence-band top and 0.12 eV below the conduction-band bottom. No negative state was found to be stable in the gap.", "Counting from the valence-band top, the study from r²SCAN+rVV10's energies, in HSE06's gap of 0.6 eV, has (+2/+1) at 0.24 eV; (+1/0) not settled. That puts (+2/+1) 0.41 eV below HSE06's conduction-band bottom.", "At a charge of +2, it has 4 Sb at 2.84 to 2.88 Å, where In had 4 Sb at 2.81 Å. At a charge of +1, with one unpaired electron and 81% of the atoms' spin on five Sb, it has 4 Sb at 2.88 to 2.95 Å, where In had 4 Sb at 2.81 Å. At a charge of 0, it has 3 Sb at 2.84 Å and 3 Ga at 3.36 to 3.39 Å, where In had 4 Sb at 2.81 Å (of which 1 Sb is now 3.85 Å away), and lies 1.6 Å off the site.", "The remaining notes are on the crystal's structure and ground state.", "In r²SCAN+rVV10, a gap as narrow as this crystal's is often half the real one, or less."]}, "run_times": {"this_property": ["Our DFT code, r²SCAN DFPT permittivity and Born charges with their ground state (12 atoms, 5×5×5 k-mesh, further k-points of its own for the field's response): 4.3 min on 16 vCPUs (AMD EPYC).", "Our DFT code, RPA@r²SCAN dielectric matrix at one q-point with its ground state (12 atoms, 1 k-point, 1,520 empty bands, 150 eV screening cutoff): 33 s on 16 vCPUs (AMD EPYC).", "Our DFT code, DD-RSH-CAM single point (12 atoms, 36 k-points): 4.0 min on 16 vCPUs (AMD EPYC).", "Our DFT code, DD-RSH-CAM's screened stand-in single point with band energies (12 atoms, 36 k-points, bands at 1 k-point): 4.6 min on 16 vCPUs (AMD EPYC).", "Our DFT code, r²SCAN single point, 2 runs (12 atoms): 6 s (3×3×3 k-mesh) and 38 s (5×5×5 k-mesh) on 4 vCPUs.", "Our DFT code, r²SCAN single point with band energies, 4 runs (12 atoms, 4×4×4 k-mesh): from 13 s (bands at 4 k-points) to 68 s (bands at 94 k-points) on 4 vCPUs, summing to 1.9 min.", "Our DFT code, HSE06 single point with band energies (12 atoms, 36 k-points, bands at 1 k-point): 3.6 min on 16 vCPUs (Intel Xeon).", "Our DFT code, r²SCAN DFPT permittivity and Born charges with their ground state (12 atoms, 3×3×3 k-mesh): 8.5 min on 4 vCPUs (AMD EPYC 9R45).", "Our DFT code, r²SCAN DFPT Γ-point phonons with their ground state (12 atoms, 3×3×3 k-mesh): 3.0 min on one H100 GPU.", "pydefect, finite-size charge corrections, 30 runs: 2 to 4 s each on 4 vCPUs (AMD EPYC), summing to 71 s.", "Our DFT code, DD-RSH-CAM single point of a supercell, 4 runs (48 atoms, 1 k-point): from 2.0 min to 2.9 min (spin-polarised) on 4 vCPUs (Intel Xeon), summing to 9.5 min.", "Its runs, timed or not, include those on the perfect crystal, and the semilocal search for the defect's structures."]}}